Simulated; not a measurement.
{"formula": "Cs4CaNp3O12", "space_group": "Im-3m", "property": "effective masses", "method": {"name": "r²SCAN without spin–orbit coupling or phonons, as the bare bands' conductivity masses, averaged over each edge's carriers at 300 K", "program": "The DFT code and BoltzTraP2 26.3.1"}, "notes": ["The distance to the next band is the least at one k-point, among the states within 0.1 eV of the edge.", "The moments are held in their order, which a real crystal may have lost at 300 K. Another order, even of nearly the same energy, can halve or double a heavy mass.", "Values are capped at 50 mₑ. A heavier mass is only rough, and the interpolation's noise can make it far too light.", "The calculated cell is nearly 8 copies of a smaller one. That folds the bands, so the next band can be the same one, brought from another wavevector.", "In reality an actinide's 5f bands are much changed by spin–orbit coupling and by correlation, which are left out, so the figures for any edge that is made of them are only a rough guide.", "The remaining notes are on the crystal's structure and ground state.", "A partly filled 5f shell has several states in r²SCAN, and a calculation can end in one that is up to 0.1 eV per atom above the lowest, with another gap and another ranking of the magnetic orders.", "The ground state's moments on neptunium are the spins alone, without the orbital moments that spin–orbit coupling brings. The real moments on neptunium, and their order, may be quite different, or they may vanish.", "r²SCAN puts the filled 5f levels of neptunium too high and the empty ones too low, so the real gap may be much wider than r²SCAN's, as it was by 1.5 to 2 eV in our tests of three dioxides.", "With spin–orbit coupling a gap in r²SCAN is usually too narrow, so it needn't be nearer the real one than the gap without.", "r²SCAN can choose the wrong magnetic order, or give one to a crystal that really has none."], "caution": "Some of these results are doubtful; see the notes after them.", "structure": {"cell": {"a": 8.775}, "sites": [["Cs", "8c", 0.25, 0.25, 0.25], ["Ca", "2a", 0, 0, 0], ["Np", "6b", 0, 0.5, 0.5], ["O", "12d", 0.25, 0, 0.5], ["O", "12e", 0.2805, 0, 0]], "relaxed_in": "r²SCAN", "starting_structure": "a calculated one from the Alexandria database"}, "values": {"electron_mass_mₑ": 3.4, "electron_density_of_states_mass_mₑ": 6.4, "effective_density_of_conduction_states_at_300_K_per_cm3": 4e+20, "distance_to_the_next_conduction_band_of_its_spin_eV": 0.0, "hole_mass_mₑ": "over 50", "hole_density_of_states_mass_mₑ": 44, "effective_density_of_valence_states_at_300_K_per_cm3": 7.3e+21, "distance_to_the_next_valence_band_of_its_spin_eV": 0.0}, "ground_state": {"method": "r²SCAN", "program": "dft", "energy_above_hull_meV_per_atom": 30, "magnetic_order": "antiferromagnetic"}, "notes_on_the_results": {"notes": ["Three bands of one spin meet at the conduction bottom, to within 5 meV.", "Holes: 1200 mₑ in all directions. Their density-of-states mass, with all bands and valleys, is 43.9 mₑ. Two bands of one spin meet at the edge, to within 5 meV.", "The gap of these bands, 1.71 eV, is well under HSE06's, 3.27, so their edges may be other states than the real ones, or have other shapes.", "The remaining notes are on the crystal's structure and ground state.", "The ground state's band edges weren't searched for again with spin–orbit coupling, so its gap with that may be too wide."], "on_the_method": {"known_error": "We have no test on magnets or on bands as narrow as its electrons' and holes', whose masses depend strongly on the functional, and whose real carriers often hop as small polarons."}}, "run_times": {"this_property": ["r²SCAN single point with band energies, 8 runs (40 atoms, 54 k-points, spin-polarised): from 30 s (bands at 1 k-point) to 8.3 min (bands at 160 k-points) on 16 vCPUs, summing to 28 min.", "BoltzTraP2, band interpolation and Boltzmann transport (40 atoms, 32 bands, 65 irreducible k-points): 7 s on 4 vCPUs (AMD EPYC).", "Together these used 7.4 vCPU-hours."]}}